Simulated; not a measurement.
{"subject": "Diffusion of one Ag adatom on Co(0001) under 3% of biaxial compression", "series": ["Adatoms on Co(0001) under 3% of biaxial compression, in which the adatom changes", "Ag adatoms on Co(0001), under strain, in which the biaxial strain changes"], "substrate": "The cell has Co₆₄ and one adatom, in 9.76 × 9.76 Å at 60°, and is 22.0 Å high. It was cut from the hcp crystal (a = 2.516 Å in RPBE, and r²SCAN+rVV10's c/a of 1.626), with close-packed rows along x, and its lowest 32 atoms are held. In RPBE the slab's moments of over 0.3 μB are all parallel. The clean slab was relaxed in each semilocal method, also from one random shake, which found nothing lower by over 0.02 eV. No other reconstruction was tried, whatever the real face does.", "method": {"RPBE": "Plane-wave PAW in the DFT code, with a cutoff of 420 eV (the middle of a smooth one), 3 × 3 k-points centred on Γ, Gaussian smearing of 0.15 eV extrapolated to zero, and a dipole correction. Spin is collinear, with a free moment. Each site and saddle is converged to 0.03 eV/Å on DFT's own forces, and each saddle's DFT curvature along its path is negative or nearly zero, unless a doubt says otherwise. Forces had an SCF tolerance of 1e-6 eV an atom, which is looser than the default. Each energy had the default, and the program's search for lower electronic states. In a magnetic slab that search keeps the order of the slab's moments.", "r²SCAN+rVV10": "Converged in the same way at its own lattice constant (-2.1%), with a cutoff of 510 eV. Its points began at RPBE's, and it had no search of its own for other sites or paths.", "search": "The learned potential PET-OMat-S v1.0.0, corrected to this case's 10 RPBE points, proposed the structures. From 6 unlike places it found 2 sites and traced 1 path between sites, and 4 exchanges with one surface atom, of which DFT followed the lowest if it came within about 0.6 eV of the hops. Every energy here is DFT's, but which sites a saddle joins, and the stability of each point in other directions, rest on that corrected potential. An exchange that DFT didn't follow can still end far below the adatom's lowest site.", "left_out": "The energies have no zero-point or thermal part, and no spin–orbit coupling. The cell is neutral, and the surface has no defects but those named."}, "known_errors": ["No measurement on a strained, capped, alloyed or partly covered metal was compared. Against 87 measured barriers on flat faces, mostly of metals, r²SCAN+rVV10's median error is 26% (0.08 eV), more often too high than too low, which misses our mark of 20%. Between cases that share an adatom or a substrate and differ by over 0.1 eV, it has the right order in 169 of 186 pairs, with a mean error of 47% of the mean difference. The measurements have errors too, and those of different laboratories sometimes differ severalfold. On the 67 that all three have, the median errors are 25% in r²SCAN+rVV10, 26% in PBEsol and 19% in RPBE.", "Against 26 measured adsorption energies of metal atoms, nearly all on metals, r²SCAN+rVV10's median error is 26% (0.53 eV; always guessing the measured median gives 15%), and it binds too strongly in 21. That misses our mark of 10%.", "A harder search from other starts, begun on another potential, was made for 24 random cases of this sort. It changed none of 31 barriers by over 0.03 eV, and 2 more had a value in only one of the searches. Rearranged structures are only met by chance, and it met one over 0.1 eV below the usual search's lowest in 1 of those cases. In one its lowest site was 1.6 eV (20%) higher.", "In 15 random cases on flat metals, two more layers with a finer k-mesh and more vacuum changed barriers by a mean of 0.01 eV (2% of their mean size) and at most 0.03 eV, and adsorption energies by a mean of 0.04 eV (1% or less of their mean size) and at most 0.14 eV. In 1 case the larger cell gave no barrier. In one more the two cells' lowest sites were unlike structures, 2.8 eV apart.", "In 11 random cases on flat metals, a wider cell changed barriers by a mean of 0.01 eV (3% of their mean size) and at most 0.07 eV, and adsorption energies by a mean of 0.04 eV (1% of their mean size) and at most 0.11 eV. In one more the two cells' lowest sites were unlike structures, 1.1 eV apart."], "meanings": "An adsorption energy is from the clean slab and the free atom, and is negative where the atom binds. A barrier for hopping is the highest saddle on the lowest route that was found from the adatom's lowest site to a copy of it, less that site's energy. A structure counts as rearranged, and not as a site, if an atom of the slab has left its place, or if the adatom lies over 2 Å below where it would touch the slab from above (by covalent radii).", "energies_eV": {"barrier for hopping, in the easiest direction": {"RPBE": 0.027, "r²SCAN+rVV10": 0.028}, "adsorption energy": {"RPBE": -1.923, "r²SCAN+rVV10": -2.803}}, "rates_per_second": {"about": "At 25, 100, 250 and 400 °C, for crossing one copy of that saddle from the site that its barrier counts from, by transition-state theory with no tunnelling or recrossing. Every method takes RPBE's prefactors, which treat the adatom alone, on a held slab, as a quantum harmonic oscillator. The prefactors haven't been checked against measurements, and an error of 0.1 eV in a barrier changes a rate 49-fold at 25 °C and 5.6-fold at 400 °C.", "hopping, in the easiest direction": {"prefactor": "9.0e11, 9.0e11, 9.0e11, 9.0e11 (from vibrations of 1.2, 1.2 and 3.7 THz at the site, and 1.6 and 3.7 THz across the saddle)", "RPBE": "3.2e11, 3.9e11, 5.0e11, 5.7e11", "r²SCAN+rVV10": "3.0e11, 3.8e11, 4.8e11, 5.6e11"}}, "routes_in_RPBE": {"barrier for hopping, in the easiest direction": "Routes of this height span the whole plane. On the corrected potential one of them has 2 moves, of 1.4 and 1.4 Å, and advances by (2.4, 0.0) Å."}, "sites_and_saddles_in_RPBE": {"lowest site": {"place": "an hcp hollow (above an atom of the second layer)", "nearest_neighbours_A": "1 Co at 2.65, 2 Co at 2.66", "height_over_the_clean_slab's_outermost_atom_A": 2.25, "most_displaced_atom_of_the_slab": "Co, by 0.01 Å", "adatom's_Bader_charge_e": 0.03, "adatom's_Hirshfeld_moment_muB_along_the_top_layer's": 0.01, "change_in_the_work_function_eV": -0.67, "atoms_around_the_adatom_A": "Ag 0.00 0.00 0.00; Co -1.23 -0.70 -2.25; Co 1.24 -0.70 -2.25; Co 0.01 1.43 -2.24; Co 0.01 -2.80 -2.23; Co -2.43 1.42 -2.24; Co 2.44 1.42 -2.24"}, "saddle of the hop": {"energy_over_the_lowest_site_eV": 0.027, "place": "a bridge", "nearest_neighbours_A": "2 Co at 2.60, 1 Co at 3.03, 1 Co at 3.06", "height_over_the_clean_slab's_outermost_atom_A": 2.25, "most_displaced_atom_of_the_slab": "Co, by 0.05 Å", "adatom's_Bader_charge_e": 0.03, "adatom's_Hirshfeld_moment_muB_along_the_top_layer's": 0.01, "change_in_the_work_function_eV": -0.66, "adatom's_rough_share_of_the_motion_along_the_path": 1.0, "atoms_around_the_adatom_A": "Ag 0.00 0.00 0.00; Co 0.64 1.06 -2.28; Co -0.60 -1.09 -2.28; Co -1.79 1.03 -2.21; Co 1.84 -1.06 -2.21; Co -0.59 3.16 -2.25; Co -3.03 -1.07 -2.25; Co 3.08 1.04 -2.25; Co 0.63 -3.19 -2.25"}, "other site 1": {"energy_over_the_lowest_site_eV": 0.002, "place": "an fcc hollow (above no atom of the second layer)", "nearest_neighbours_A": "1 Co at 2.65, 2 Co at 2.66", "height_over_the_clean_slab's_outermost_atom_A": 2.25, "most_displaced_atom_of_the_slab": "Co, by 0.02 Å", "adatom's_Bader_charge_e": 0.03, "adatom's_Hirshfeld_moment_muB_along_the_top_layer's": 0.0, "change_in_the_work_function_eV": -0.66, "atoms_around_the_adatom_A": "Ag 0.00 0.00 0.00; Co 0.00 -1.41 -2.25; Co 1.23 0.72 -2.25; Co -1.23 0.72 -2.25; Co 2.43 -1.39 -2.23; Co -2.44 -1.39 -2.23; Co 0.00 2.83 -2.23"}}, "clean_surface": {"work_function_eV": {"RPBE": 4.9, "r²SCAN+rVV10": 5.22}, "top_layer's_d_band_centre_from_the_Fermi_level_eV": {"RPBE": {"Co": -1.43}}, "largest_Hirshfeld_moment_of_an_atom_muB": {"RPBE": 1.69, "r²SCAN+rVV10": 1.81}}, "free_atom": {"moment_muB": {"RPBE": 1.0, "r²SCAN+rVV10": 1.0}}, "run_times": ["r²SCAN+rVV10 relaxation of a bulk metal in the DFT code (2 atoms): 14 s on 8 vCPUs (AMD EPYC).", "r²SCAN+rVV10 relaxation of a clean slab (64 atoms): 282 s on 16 vCPUs (AMD EPYC).", "RPBE relaxation of a bulk metal in the DFT code (2 atoms): 13 s on 8 vCPUs (AMD EPYC).", "RPBE relaxation of a clean slab, 2 runs (64 atoms): 45 to 402 s each on 16 vCPUs (Intel Xeon, Intel Xeon 6975P-C).", "search for sites and paths on the learned potential PET-OMat-S v1.0.0 (65 atoms): 81 s on 8 vCPUs (Intel Xeon).", "RPBE single points that steer the search in the DFT code, 3 runs (65 atoms): 12 to 15 s each on one H100.", "search for sites and paths on the learned potential PET-OMat-S v1.0.0, corrected to the DFT points so far, 2 runs (65 atoms): 79 to 210 s each on 8 vCPUs (AMD EPYC, Intel Xeon).", "RPBE points that settle a minimum, and its search for lower states, in the DFT code, 2 runs (65 atoms): 24 to 27 s each on one H100.", "RPBE points that settle a saddle, and its search for lower states, in the DFT code (65 atoms): 27 s on one H100.", "RPBE single point of a clean slab, with the search for lower states, in the DFT code (64 atoms): 152 s on 16 vCPUs (AMD EPYC).", "RPBE states of a free atom in the DFT code (1 atoms): 10 s on 8 vCPUs (AMD EPYC).", "RPBE single points for the adatom's vibrations in the DFT code, 2 runs (65 atoms): 21 to 24 s each on one H100.", "r²SCAN+rVV10 single point of a clean slab, with the search for lower states, in the DFT code (64 atoms): 862 s on 16 vCPUs (Intel Xeon).", "r²SCAN+rVV10 states of a free atom in the DFT code (1 atoms): 31 s on 8 vCPUs (AMD EPYC).", "r²SCAN+rVV10 points that settle a minimum, and its search for lower states, in the DFT code, 2 runs (65 atoms): 29 s each on one H100.", "r²SCAN+rVV10 points that settle a saddle, and its search for lower states, in the DFT code (65 atoms): 34 s on one H100."]}